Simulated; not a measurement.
{"formula": "SrZn2AsN", "space_group": "Cmcm", "property": "elastic stiffness", "method": {"name": "r²SCAN, from the stresses under strains of about 1% with the atoms relaxed, at 0 K", "program": "dft", "known_error": "In our tests of r²SCAN on semiconductors and insulators without moments, the bulk modulus was typically 6% from the measured one (167 crystals), and the shear modulus 4%, mostly too high (57). The strained cells have tetrahedra with Blöchl's correction."}, "notes": ["The constants are the independent ones, in Voigt's notation, with x along a and y in the plane of a and b.", "The first three moduli are a polycrystal's, as Hill's means of Reuss's and Voigt's bounds, and they give the sound speeds and the Debye temperature. The hydrostatic bulk modulus is a single crystal's, in the limit of zero pressure. The minimum conductivity is Cahill's estimate of what vibrations alone would carry in the same solid fully disordered, at high temperature, and isn't the crystal's.", "An elastically stable crystal can still have unstable vibrations."], "caution": "The crystal's structure or ground state is in some doubt; see the notes after the results.", "values": {"bulk_modulus_GPa": 77.2, "shear_modulus_GPa": 37.7, "young_modulus_GPa": 97.3, "poisson_ratio": 0.29, "elastically_stable": true, "elastic_constants_GPa": {"C11": 152, "C12": 29.5, "C13": 51.7, "C22": 162, "C23": 44.0, "C33": 131, "C44": 33.7, "C55": 47.9, "C66": 17.7}, "density_g_per_cm3": 5.82, "hydrostatic_bulk_modulus_GPa": 77.2, "bulk_modulus_bounds_GPa": [77.2, 77.2], "shear_modulus_bounds_GPa": [34.2, 41.2], "universal_anisotropy_index": 1.0, "bulk_over_shear_modulus": 2.05, "young_moduli_along_x_y_z_GPa": [131, 146, 106], "linear_compressibilities_along_x_y_z_per_TPa": [4.2, 4.15, 4.6], "longitudinal_sound_speed_km_per_s": 4.68, "transverse_sound_speed_km_per_s": 2.55, "mean_sound_speed_km_per_s": 2.84, "debye_temperature_K": 325, "minimum_lattice_thermal_conductivity_W_per_m_K": 0.81}, "structure": {"cell": {"a": 3.914, "b": 12.278, "c": 7.298}, "sites": [["Sr", "4c", 0, 0.4609, 0.25], ["Zn", "8f", 0, 0.1503, 0.0591], ["As", "4c", 0, 0.7319, 0.25], ["N", "4a", 0, 0, 0]], "relaxed_in": "r²SCAN", "starting_structure": "a calculated one from the Alexandria database"}, "ground_state": {"method": "r²SCAN", "program": "dft", "energy_above_hull_meV_per_atom": 48, "magnetic_order": "none"}, "notes_on_the_results": {"notes": ["The remaining notes are on the crystal's structure and ground state.", "In r²SCAN, a gap as narrow as this crystal's is often half the real one, or less."]}, "run_times": {"this_property": ["r²SCAN relaxation in a fixed cell for the elastic constants, 6 runs (10 atoms, 2,890 k-points): from 36 s (6 steps) to 2.3 min (4 steps) on 16 vCPUs, summing to 7.1 min."]}}